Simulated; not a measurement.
{"formula": "Sc12Fe6Al", "space_group": "Im-3", "property": "orbital make-up of the electronic states", "method": {"name": "r²SCAN, with Löwdin's projections of the states", "program": "our DFT code", "known_error": "In our tests on 61 crystals, our DFT code and VASP agreed within 0.05 eV on a centre and 1 point on a share nine times in ten, but another choice of orbitals often changes a share by 10 to 60% of itself, and typically moves a centre by 0.1 eV, or by 0.3 for an early metal's d and 0.7 for a metal's p."}, "notes": ["Our DFT code projects the states on free atoms' orbitals, made orthogonal by Löwdin's method, and our own script averages over energy, so counts and shares are approximate.", "A shell's centre is the mean energy of the middle 80% of its filled states, over all its element's atoms, and its marks are the means around their 10% and 90% points. Its count includes its share of the bonds, so a formally empty shell has one too.", "Energies are from the Fermi level, and states are counted down to −12 eV, or −17 for Sc 3d and Al 3p. A shell may have gaps between its marks, so its centre is a mean and needn't be a level. Weight in a distant band can pull a mark far out, and the centre too.", "Densities of states are of both spins, and are converged to about 5%, except beside narrow peaks and in dips. Those at the Fermi level are averaged over about 0.1 eV, so beside a steep edge they take in its tail.", "The rest of the states lies in shells that aren't named, such as most elements' outer s, or in no orbital, as between the atoms. Most metals' empty p shells aren't projected on, so their neighbours' counts and shares take in part of that weight.", "The d shell of Sc is wide enough to take in part of the neighbours' states, so its weight in the filled states and at the Fermi level can be too high.", "The remaining notes are on the crystal's structure and ground state.", "r²SCAN puts the magnetic metals Cr, Fe and Co too low in energy beside many of their compounds, so one that has been made can seem unstable, most of all where that element is among its competing phases.", "r²SCAN can give a metal moments that are too large, or that the real one lacks, and can choose the wrong order."], "values": {"filled_shells": {"Sc 3d": {"electrons_per_atom": 1.9, "centre_eV": -1.41, "lower_mark_eV": -3.2, "upper_mark_eV": -0.3}, "Fe 3d": {"electrons_per_atom": 6.9, "centre_eV": -2.3, "lower_mark_eV": -3.7, "upper_mark_eV": -0.9}, "Al 3p": {"electrons_per_atom": 3.0, "centre_eV": -1.71, "lower_mark_eV": -3.5, "upper_mark_eV": -0.5}}, "states_at_the_fermi_level_per_eV_per_atom": 0.9, "mean_states_per_eV_per_atom_in_ranges_from_the_fermi_level": {"−1.5 to 0 eV": 1.01, "−0.3 to 0 eV": 0.71, "0 to 0.3 eV": 0.99, "0 to 1.5 eV": 1.22}, "shares_at_the_fermi_level_percent": {"Sc 3d": 59, "Fe 3d": 22, "Al 3p": 2, "the rest": 18}, "states_at_the_fermi_level_per_eV_per_atom_of_its_element": {"Sc 3d": 0.83, "Fe 3d": 0.62, "Al 3p": 0.32}}, "structure": {"cell": {"a": 9.067}, "sites": [["Sc", "24g", 0, 0.1927, 0.2909], ["Fe", "12e", 0.1187, 0, 0.5], ["Al", "2a", 0, 0, 0]], "relaxed_in": "r²SCAN", "starting_structure": "a calculated one from the Alexandria database"}, "ground_state": {"method": "r²SCAN", "program": "our DFT code", "energy_above_hull_meV_per_atom": 110, "magnetic_order": "ferromagnetic"}, "notes_on_the_results": {"notes": ["Within 1.5 eV of the Fermi level the density of states, per eV and atom and averaged over about 0.1 eV, is highest (1.70) at +1.25 eV. Within 1.5 eV of the Fermi level it is lowest (0.55) at −0.30 eV."]}, "run_times": {"this_property": ["Our DFT code, r²SCAN single point with density of states (19 atoms, 6×6×6 k-mesh, 10×10×10 k-mesh for the density of states, spin-polarised): 33 s on 16 vCPUs (AMD EPYC)."]}}